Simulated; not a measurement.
{"formula": "Mo13O33", "space_group": "P1", "property": "refractive index and optical absorption", "method": {"name": "r²SCAN+U by independent particles, moved to HSE06's gap, without excitons, local fields, phonons or spin–orbit coupling", "program": "dft", "known_error": "We have no test on magnets, and in our tests on 54 other crystals with direct gaps over 1.2 eV, it missed the refractive index measured below the gap by 3% on average."}, "notes": ["In a magnet one shift for all transitions is crude, and those within an ion's own shell, which colour many such crystals, are missing.", "The onsets share the error of HSE06's gap. In our one test on a magnet of a 4d or 5d metal HSE06's gap was about 2 eV wider than the measured one, and in 44 magnetic insulators of 3d metals it missed by 0.7 eV on average.", "Coordinates of k are in the reciprocal axes of the conventional cell.", "The remaining notes are on the crystal's structure and ground state.", "The gap in r²SCAN+U may be too narrow, but a U on Mo or W can also open a gap in a crystal that is really a metal.", "r²SCAN+U can choose the wrong magnetic order, or give one to a crystal that really has none.", "With a U, an order of the d orbitals can distort a crystal far more than it really does."], "caution": "Some of these results are doubtful; see the notes after them.", "structure": {"cell": {"a": 7.609, "b": 12.477, "c": 15.775, "alpha": 84.64, "beta": 111.19, "gamma": 117.24}, "sites": [["Mo", "1a", 0, 0, 0], ["Mo", "1a", 0.049, 0.1555, 0.5811], ["Mo", "1a", 0.0777, 0.7705, 0.6694], ["Mo", "1a", 0.1035, 0.8972, 0.239], ["Mo", "1a", 0.1956, 0.6756, 0.9153], ["Mo", "1a", 0.2164, 0.4311, 0.8548], ["Mo", "1a", 0.23, 0.8201, 0.4887], ["Mo", "1a", 0.3141, 0.5885, 0.1566], ["Mo", "1a", 0.3166, 0.332, 0.0934], ["Mo", "1a", 0.3909, 0.0976, 0.76], ["Mo", "1a", 0.4196, 0.4919, 0.3953], ["Mo", "1a", 0.4383, 0.2461, 0.336], ["Mo", "1a", 0.4419, 0.4628, 0.6248], ["Mo", "1a", 0.5261, 0.0214, 0.0138], ["Mo", "1a", 0.5421, 0.1481, 0.5799], ["Mo", "1a", 0.5741, 0.7699, 0.6684], ["Mo", "1a", 0.6292, 0.9211, 0.2492], ["Mo", "1a", 0.6898, 0.6699, 0.9131], ["Mo", "1a", 0.7191, 0.432, 0.854], ["Mo", "1a", 0.7397, 0.8278, 0.494], ["Mo", "1a", 0.7893, 0.5686, 0.1516], ["Mo", "1a", 0.8395, 0.3496, 0.0969], ["Mo", "1a", 0.8887, 0.0964, 0.7578], ["Mo", "1a", 0.9155, 0.4893, 0.3951], ["Mo", "1a", 0.9391, 0.4615, 0.6248], ["Mo", "1a", 0.9432, 0.252, 0.3356], ["O", "1a", 0.0087, 0.4792, 0.8617], ["O", "1a", 0.0139, 0.2109, 0.4739], ["O", "1a", 0.0201, 0.5331, 0.1433], ["O", "1a", 0.0603, 0.9529, 0.1278], ["O", "1a", 0.0605, 0.6385, 0.4425], ["O", "1a", 0.0651, 0.2836, 0.8035], ["O", "1a", 0.1196, 0.7156, 0.7769], ["O", "1a", 0.1239, 0.3789, 0.104], ["O", "1a", 0.1244, 0.44, 0.3888], ["O", "1a", 0.128, 0.1188, 0.7206], ["O", "1a", 0.1658, 0.4954, 0.7247], ["O", "1a", 0.1738, 0.8585, 0.3732], ["O", "1a", 0.176, 0.181, 0.0507], ["O", "1a", 0.229, 0.9356, 0.709], ["O", "1a", 0.2308, 0.334, 0.6422], ["O", "1a", 0.2401, 0.2964, 0.3518], ["O", "1a", 0.2427, 0.62, 0.0345], ["O", "1a", 0.2624, 0.0012, 0.9966], ["O", "1a", 0.2794, 0.391, 0.9761], ["O", "1a", 0.2984, 0.0948, 0.3012], ["O", "1a", 0.3014, 0.7731, 0.6324], ["O", "1a", 0.3317, 0.1542, 0.6148], ["O", "1a", 0.3365, 0.8266, 0.9514], ["O", "1a", 0.3546, 0.5295, 0.2734], ["O", "1a", 0.3728, 0.9143, 0.2568], ["O", "1a", 0.3907, 0.3007, 0.2156], ["O", "1a", 0.3921, 0.6249, 0.8974], ["O", "1a", 0.3954, 0.5907, 0.6078], ["O", "1a", 0.3985, 0.9946, 0.5385], ["O", "1a", 0.4533, 0.069, 0.873], ["O", "1a", 0.455, 0.7395, 0.199], ["O", "1a", 0.467, 0.4277, 0.5251], ["O", "1a", 0.4967, 0.8064, 0.5262], ["O", "1a", 0.5047, 0.5389, 0.1447], ["O", "1a", 0.51, 0.4833, 0.861], ["O", "1a", 0.5131, 0.2107, 0.4737], ["O", "1a", 0.5631, 0.6394, 0.4454], ["O", "1a", 0.5644, 0.2848, 0.802], ["O", "1a", 0.575, 0.9677, 0.1305], ["O", "1a", 0.6129, 0.3886, 0.106], ["O", "1a", 0.6215, 0.7154, 0.776], ["O", "1a", 0.6247, 0.4429, 0.3882], ["O", "1a", 0.6256, 0.1155, 0.7224], ["O", "1a", 0.6698, 0.4979, 0.724], ["O", "1a", 0.6729, 0.1819, 0.0527], ["O", "1a", 0.6824, 0.863, 0.3807], ["O", "1a", 0.727, 0.3321, 0.6405], ["O", "1a", 0.7292, 0.9356, 0.7061], ["O", "1a", 0.7367, 0.0049, 0.9962], ["O", "1a", 0.7375, 0.2968, 0.3526], ["O", "1a", 0.7406, 0.6167, 0.0341], ["O", "1a", 0.7804, 0.3946, 0.9761], ["O", "1a", 0.7999, 0.7727, 0.6293], ["O", "1a", 0.8006, 0.0967, 0.3014], ["O", "1a", 0.8192, 0.1544, 0.6167], ["O", "1a", 0.8298, 0.8245, 0.9489], ["O", "1a", 0.8512, 0.5261, 0.2712], ["O", "1a", 0.8848, 0.9133, 0.257], ["O", "1a", 0.893, 0.3053, 0.2168], ["O", "1a", 0.8963, 0.6258, 0.8971], ["O", "1a", 0.8966, 0.9908, 0.5432], ["O", "1a", 0.8977, 0.5911, 0.6079], ["O", "1a", 0.948, 0.06, 0.8701], ["O", "1a", 0.9563, 0.7391, 0.1994], ["O", "1a", 0.9662, 0.4272, 0.5253], ["O", "1a", 0.9999, 0.8081, 0.5264]], "relaxed_in": "r²SCAN+U (U = 2.7 eV on Mo)", "starting_structure": "a calculated one from the Materials Project"}, "values": {"refractive_index_at_long_wavelengths": 3.16, "electronic_permittivity": 10.0, "refractive_index_at_589_nm": 2.28, "refractive_index_at_589_nm_by_polarisation": {"at 29° from c": 2.2, "at 28° from b": 2.36, "at 12° from a": 2.38}, "birefringence_at_long_wavelengths": 0.644, "birefringence_at_589_nm": 0.186, "abbe_number": null, "onset_of_direct_absorption_at_1_per_μm_eV": 0.64, "onset_above_band_gap_eV": 0.05, "onset_of_direct_absorption_at_10_per_μm_eV": 1.09, "direct_absorption_at_589_nm_per_μm": 29, "efficiency_of_an_ideal_solar_cell_0.5_μm_thick_by_direct_absorption_percent": 18.1}, "ground_state": {"method": "r²SCAN+U", "program": "dft", "energy_above_hull_meV_per_atom": 45, "magnetic_order": "ferrimagnetic", "kind_of_order_is_decided_in_this_method": false}, "notes_on_the_results": {"notes": ["Every transition is moved up by 0.06 eV, which makes the least direct gap 0.64 eV, as in HSE06. The band gap in HSE06 is 0.59 eV, and without a phonon or the flip of a spin nothing is absorbed between the two.", "The transition across r²SCAN+U's least direct gap, at the zone-boundary point k = (0, 0.5, −0.5), is weak: its Kane energy 2|p|²/m is 0.09 eV, as a mean over polarisations. The first transition at that point whose mean Kane energy is 1 eV or more lies 1.15 eV higher.", "Some polarisation reaches 1 per μm at 0.64 eV, and at 0.84 eV all of them do, a spread of 0.20 eV. The first polarisation lies nearly perpendicular to the ab plane and the last at 5° from a, 83° apart.", "Up to 8 eV, the mean ε₂, smoothed by 0.1 eV, has peaks of 5.6 at 1.1 eV, 8.2 at 1.8 eV and 6.7 at 4.9 eV.", "Light of 589 nm lies above the direct gap, so the index there is the real part of a complex one, which we haven't tested and which can change fast with the wavelength. The mean index doesn't rise from 656 nm to 486, where it is 2.71 and 2.02, so it has no Abbe number.", "Sunlight (AM1.5G) offers 62.6 mA/cm² above the band gap of 0.59 eV, of which a film 500 nm thick on a mirror, with no reflection at its front, absorbs 60.5. With only the radiative loss of a perfect absorber with that gap, a film's efficiency would be 18.1%.", "Where absorption is strong near so narrow a direct gap, a small error in that gap changes the index greatly, even at long wavelengths. So the index, the permittivity and any birefringence may be far off.", "HSE06 can hold up moments and open a false gap in a compound of a 4d or 5d metal that is really a metal, as many ruthenates and molybdates are.", "The remaining notes are on the crystal's structure and ground state.", "The crystal's relaxation began in space group P1 with 46 atoms in the primitive cell, and didn't keep that symmetry.", "The magnetic order is undecided, since the runs disagree on how the lowest states rank.", "A U works against bonds between atoms of Mo or W, and favours moments in their place. In this crystal, atoms of Mo or W have moments, and their polyhedra share edges or faces. Not all such neighbours really bond. But if these do, their moments, their couplings and the gap may be false, and a form with shorter bonds may be more stable. An oxide may also seem much more stable than it is: of 36 with such moments, the U lowered the energy above the hull in 28, and by over 100 meV per atom in 11."]}, "run_times": {"this_property": ["HSE06 single point with band energies, 2 runs (92 atoms, 4 k-points, bands at 3 k-points, spin-polarised): 4.5 to 5.8 h each on 32 vCPUs (AMD EPYC).", "PBEsol+U single point, 2 runs (92 atoms, 4 k-points, spin-polarised): 31 s each on 16 vCPUs (AMD EPYC).", "PBEsol+U search for the lowest filling of the orbitals (92 atoms, 4 k-points, spin-polarised, light settings): 28 s on one H100 GPU.", "r²SCAN+U single point with independent-particle optics (92 atoms, 36 k-points, 776 bands, k·p interpolation between the k-points, spin-polarised): 12 min on 32 vCPUs (AMD EPYC).", "r²SCAN+U single point with independent-particle optics (92 atoms, 36 k-points, 1 k-point for the optics, 245 empty bands, spin-polarised): 22 min on 32 vCPUs (AMD EPYC).", "Together these used 348 vCPU-hours and 28 s of an H100."]}}